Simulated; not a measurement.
{"formula": "K2TlF3", "space_group": "C2/m", "property": "Bader charges", "method": {"name": "r²SCAN, with Bader's analysis of the density", "program": "our DFT code", "known_error": "In our tests on over 100 crystals, our DFT code's and VASP's mean charges of an element differed by 0.01 e in the median, and by about 0.3 e at most, in perchlorates, where our DFT code's match a calculation with all the electrons."}, "notes": ["A Bader charge is not an oxidation state: in a salt it's usually smaller, and in an alloy it also counts how the atoms share the space.", "Our own script averages the atoms' charges, and gives any maximum of the density on a bond between two like atoms of a non-metal or metalloid to those atoms.", "The values leave out spin–orbit coupling.", "The remaining notes are on the crystal's structure and ground state.", "Without spin–orbit coupling, the gap in r²SCAN of a halide of Tl or Pb is typically about 10% too narrow.", "With spin–orbit coupling a gap in r²SCAN is usually too narrow, so it needn't be nearer the real one than the gap without."], "structure": {"cell": {"a": 6.606, "b": 11.439, "c": 6.64, "beta": 109.39}, "sites": [["K", "2a", 0, 0, 0], ["K", "2d", 0, 0.5, 0.5], ["K", "4g", 0, 0.332, 0], ["Tl", "4h", 0, 0.1664, 0.5], ["F", "4i", 0.2617, 0, 0.7594], ["F", "8j", 0.2493, 0.3377, 0.7605]], "relaxed_in": "r²SCAN", "starting_structure": "a calculated one from the Alexandria database"}, "values": {"mean_charges_e": {"K": 0.87, "Tl": 0.81, "F": -0.85}, "mean_basin_volumes_Å3": {"K": 19.3, "Tl": 28.8, "F": 17.0}}, "ground_state": {"method": "r²SCAN", "program": "our DFT code", "energy_above_hull_meV_per_atom": 19, "magnetic_order": "none"}, "run_times": {"this_property": ["Our DFT code, r²SCAN single point with Bader charges (12 atoms, 192 k-points): 34 s on 4 vCPUs (Intel Xeon)."]}}